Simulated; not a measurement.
{"formula": "NiZrTe2", "space_group": "Cmce", "property": "optical response and colour of a metal", "method": {"name": "r²SCAN+rVV10", "program": "dft", "known_error": "In our tests on 21 metals, its reflectance near 633 nm missed the measured one by 4 percentage points in the median, but by 19 to 28 in copper, TiN and AuAl₂, and in an earlier test by 38 in VN."}, "notes": ["The spectrum is that of independent particles, without local fields or spin–orbit coupling. The free electrons' damping isn't calculated, but taken as 0.1 eV. The transitions between bands are smeared by 0.1 eV, and their lifetimes, which would smooth peaks and dips, are left out.", "A reflectance is a flat surface's at normal incidence, and the colour is that of its mirror reflection in daylight. They and ε are means over polarisations. The film is free-standing and has that mean ε, and the sunlight is AM1.5G. The sphere is far smaller than the wavelength, and a value for a range is a mean over photon energy. The dip is the lowest clear local minimum from 390 to 750 nm, and its place is only rough.", "Local fields would change ε most for light polarised perpendicular to its layers.", "The lowest plasmon is taken as the first energy at which ε₁ rises through zero with an ε₂ under 2, or under 5 if that zero is sharp. The strongest peak of energy loss can lie far higher. Over 8 eV ε₁ often grazes zero, so the plasmon can be many eV wide, and another zero could have counted. Its energy hasn't been tested against measurement."], "values": {"unscreened_plasma_energy_of_free_electrons_eV": 1.78, "least_unscreened_plasma_energy_over_polarisations_eV": 1.15, "polarisation_of_plasmon_and_onset": "along a", "lowest_plasmon_eV": 17.43, "interband_onset_eV": null, "reflectance_percent": {"450 nm": 36, "550 nm": 34, "633 nm": 38, "650 nm": 40}, "permittivity_at_633_nm": {"ε1": 5.0, "ε2": 11}, "dip_in_reflectance": {"wavelength_nm": 520, "reflectance_percent": 34}, "interband_ε2": {"0.5 eV": 17, "0.75 eV": 19, "1 eV": 16, "1.25 eV": 10, "1.5 eV": 11, "2 eV": 10, "3 eV": 10, "5 eV": 8.3}, "colour_CIELAB": {"L*": 66, "a*": 4, "b*": -1, "C*": 4}, "sunlight_absorbed_by_an_opaque_piece_percent": 60, "daylight_through_a_10_nm_film_percent": 43, "width_of_hyperbolic_range_eV": 0.0, "absorption_of_a_small_sphere_in_water_um2_per_um3": {"400 to 700 nm": 12, "700 to 1350 nm": 5.5}, "mean_interband_ε2_from_800_to_2500_nm": 14}, "structure": {"cell": {"a": 8.033, "b": 14.698, "c": 6.698}, "sites": [["Ni", "8f", 0, 0.0607, 0.1438], ["Zr", "8d", 0.2892, 0, 0], ["Te", "8e", 0.25, 0.1601, 0.25], ["Te", "8f", 0, 0.1084, 0.7656]], "relaxed_in": "r²SCAN+rVV10", "starting_structure": "a calculated one from the Alexandria database"}, "ground_state": {"method": "r²SCAN+rVV10", "program": "dft", "energy_above_hull_meV_per_atom": 14, "magnetic_order": "none"}, "notes_on_the_results": {"notes": ["The free electrons' plasma energy is 1.78 eV (2.1 along a, 1.1 along b and 1.9 along c). The plasmon is given for light polarised along a, where the crystal conducts best. That polarisation's ε₁ first rises through zero at 0.55 eV, but with an ε₂ of 31 that is too damped to count as a plasmon. The lowest zero that is sharp, or has little loss, is the plasmon at 17.43 eV.", "Up to 8 eV, the mean ε₂ of the transitions between bands has local peaks of 14 at 1.7 eV and 11 at 3.2 eV. For light polarised along a, the ε₂ of the transitions between bands is already over 1 at 0.3 eV, the lowest energy that is looked at, so no onset is given. A clear window, in which it stays under 1 just above the plasmon, is looked for only where the plasmon lies under 5 eV.", "At 633 nm, by axis, ε is 3.9 + 14i along a, 8.6 + 7.3i along b and 2.4 + 11i along c. Depending on the polarisation, it reflects 43% along a, 32% along b and 40% along c, a contrast of 11 points.", "The absorption of a small sphere of it in water has no strong, clear peak between 0.5 and 5 eV, but rises to 39 μm² per μm³ by 5 eV. The sphere's plasmon needs ε₁ near −3.5 and a small ε₂.", "From 5.32 eV to 6.37 eV, ε₁ is negative for one polarisation and positive for another, and that is the widest of several such stretches. But to count as hyperbolic it has to be larger in size than ε₂ in both, and no such range is 0.05 eV wide. Within that stretch it comes nearest at 5.56 eV, where ε is 2.7 + 6.9i along a, 3.4 + 8.5i along b and −1.3 + 7.5i along c."]}, "run_times": {"this_property": ["r²SCAN+rVV10 single point with independent-particle optics (16 atoms, 160 k-points, 80-point k-mesh for the optics, 275 bands, k·p interpolation between the k-points): 45 s on 16 vCPUs (AMD EPYC)."]}}